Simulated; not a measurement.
{"formula": "Pd2O2F3", "space_group": "C2/c", "property": "relaxed structure and formation energy", "method": {"name": "r²SCAN", "program": "dft", "known_error": "On oxides and halides in our tests, it missed measured formation enthalpies by 0.07 eV per atom and volumes by 1% on average. Its competing phases and elements may have used any of our builds. Put on one zero, their energies agreed within 0.13 meV per atom in nine of ten, but about one magnetic run in fifty ended in another state."}, "notes": ["A learned potential took the relaxation's first steps, and DFT finished it. No distortion of lower symmetry was looked for, except any that an order of spins or orbitals brings, so the crystal may be unstable against one.", "The hull is built from a list of measured and predicted phases of these elements, in the same method. Most of those were relaxed by a learned potential and then loosely by DFT, which in a few left the potential's cell as it was.", "In our tests the cohesive energies of 22 transition metals missed by 0.4 eV per atom on average, and a compound carries its elements' errors in proportion.", "The states at the Fermi level are averaged over about 0.1 eV.", "A label such as F1 counts that element's sites, in the structure's order.", "The formation energy is relative to fcc Pd (ferromagnetic in r²SCAN, unlike the real metal; the moments lower that metal by about 10 meV per Pd atom), O₂ molecules and F₂ molecules.", "Our list of phases has no other structure of this formula, so none was compared.", "Without a U, r²SCAN can turn an insulating oxide or halide with moments into a metal.", "r²SCAN can give a metal moments that are too large, or that the real one lacks, and can choose the wrong order."], "values": {"formation_energy_eV_per_atom": -1.046, "energy_above_hull_meV_per_atom": 0, "cohesive_energy_eV_per_atom": 3.41, "band_gap_eV": 0.0, "states_at_fermi_level_per_eV_per_atom": 0.19, "unenhanced_sommerfeld_coefficient_mJ_per_K2_per_mol_of_atoms": 0.44, "density_g_per_cm3": 6.3, "volume_Å3_per_atom": 11.36, "magnetic_order": "antiferromagnetic", "kind_of_order_is_decided_in_this_method": true, "net_moment_μB_per_formula_unit": 0.0, "dimensions_of_bonding": 3, "is_polar": false, "nearest_neighbours_Å": {"Pd–O": 1.98, "Pd–F": 2.02}, "neighbours": {"Pd": "3 O (1 at 1.98 and 2 at 1.99 Å) and 3 F (2 at 2.02 and 1 at 2.03 Å) [PdO₃F₃ octahedron, angles 80 to 100°]", "O": "3 Pd (1 at 1.98 and 2 at 1.99 Å)", "F1": "2 Pd at 2.03 Å (133° apart)", "F2": "2 Pd at 2.02 Å (130° apart)"}, "shortest_distances_of_other_pairs_Å": {"Pd–Pd": 3.06}, "lowest_mixture_of_other_formulas": [{"formula": "PdF3", "space_group": "R-3", "share_of_atoms": 0.571, "formation_energy_eV_per_atom": -1.483, "structure_is_from": "our own calculations"}, {"formula": "PdO2", "space_group": "Pnnm", "share_of_atoms": 0.429, "formation_energy_eV_per_atom": -0.449, "structure_is_by_analogy": true}], "energy_above_that_mixture_meV_per_atom": -6}, "structure": {"cell": {"a": 12.602, "b": 4.668, "c": 5.512, "beta": 101.16}, "sites": [["Pd", "8f", 0.1501, 0.2411, 0.2915], ["O", "8f", 0.1996, 0.1055, 0.6381], ["F", "4e", 0, 0.0677, 0.25], ["F", "8f", 0.0978, 0.4124, 0.9526]], "relaxed_in": "r²SCAN", "before_relaxation": {"source": "a guess, made by putting other elements into another crystal's structure, and relaxing or resizing it with learned potentials", "space_group": "C2/c", "cell": {"a": 12.607, "b": 4.687, "c": 5.503, "beta": 102.19}, "sites": [["Pd", "8f", 0.151, 0.2405, 0.2892], ["O", "8f", 0.1977, 0.114, 0.6407], ["F", "4e", 0, 0.0711, 0.25], ["F", "8f", 0.0986, 0.414, 0.9503]]}}, "notes_on_the_results": {"notes": ["Through its 3 O and 3 F, Pd shares an edge with 1 Pd, and corners with 7 Pd (Pd–O/F–Pd 125 to 133°).", "The relaxed crystal is itself among the listed phases, one built by analogy with a form of Nb₂O₂F₃.", "It has no gap, as the valence and conduction bands overlap, by at least 0.45 eV."]}, "run_times": {"relaxation_and_ground_state": ["The learned potential PET-MAD, first guess at the structure, which DFT may not use (14 atoms): 16 s on 4 vCPUs (AMD EPYC).", "r²SCAN single point, 2 runs (14 atoms): 18 s (192 k-points, light settings) and 21 s (60 k-points, spin-polarised) on 4 vCPUs (AMD EPYC).", "r²SCAN single point, 8 runs (spin-polarised): from 9 s (14 atoms, 192 k-points, light settings) to 54 s (28 atoms, 324 k-points) on 16 vCPUs (AMD EPYC), summing to 2.5 min.", "r²SCAN relaxation, 2 runs (spin-polarised): 22 s (14 atoms, 240 k-points, 6 steps) and 86 s (28 atoms, 324 k-points, 5 steps) on 16 vCPUs (AMD EPYC).", "r²SCAN single point, 4 runs (14 atoms, 192 k-points, spin-polarised, light settings): 40 to 62 s each on 16 vCPUs (AMD EPYC), summing to 3.3 min.", "r²SCAN single point with band energies, 3 runs (28 atoms, 324 k-points, spin-polarised): from 29 s (bands at 20 k-points) to 76 s (bands at 223 k-points) on 16 vCPUs (AMD EPYC), summing to 2.5 min.", "Together these used 2.8 vCPU-hours."]}}